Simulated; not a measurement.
{"material": "amorphous Hf₅₂Zr₃₁Si₁₇ oxide", "nominal_atomic_percent": {"Hf": 17.33, "O": 66.67, "Si": 5.67, "Zr": 10.33}, "how_its_cells_were_made": "The learned potential PET-MAD-S 1.6 cooled 6 melts of about 100 atoms (starting temperature 4200 to 4500 K) at 92 to 99 K/ps, with its pressure corrected to DFT's, to 45% of their starting temperature, and then to 300 K in a few ps. VASP, in r²SCAN+rVV10 without spin, then relaxed each glass's atoms and volume at 0 K. Springs kept the hot anions from pairing. So fast a quench leaves more disorder than a real glass has, and the composition may really crystallise or unmix.", "cell": "Number 2 of 6. One cell's values scatter about the glass's.", "atoms_in_the_cell": {"Hf": 18, "O": 68, "Si": 5, "Zr": 11}, "structure": {"method": "A learned potential's quench, last relaxed in r²SCAN+rVV10 by our DFT code.", "cubic_cell_side_angstrom": 10.94, "positions_angstrom": {"Hf": [[7.53, 2.8, 6.26], [5.44, 7.4, 0.03], [10.28, 2.35, 2.82], [3.57, 6.8, 2.97], [7.6, 5.13, 8.77], [0.64, 0.24, 10.56], [0.6, 8.44, 4.62], [1.1, 3.42, 0.12], [3.55, 8.82, 5.56], [6.74, 8.51, 2.96], [10.38, 2.44, 7.68], [10.6, 5.77, 2.63], [7.03, 1.75, 2.53], [1.97, 7.13, 0.31], [4.87, 4.42, 0.56], [3.58, 9.77, 9.46], [4.01, 10.08, 2.29], [8.65, 10.67, 8.39]], "O": [[8.38, 9.4, 4.44], [1.66, 10.1, 9.05], [8.5, 9.08, 1.98], [7.65, 9.33, 7.04], [3.79, 6.11, 0.93], [4.66, 8.41, 3.65], [6.04, 3.87, 7.65], [0.13, 1.61, 1.05], [3.12, 1.14, 2.49], [7.1, 0.87, 9.12], [4.64, 5.4, 4.05], [8.07, 4.63, 10.71], [7.12, 1.68, 4.56], [9.03, 5.52, 5.76], [8.8, 0.98, 6.83], [9.35, 6.2, 8.81], [7.8, 1.16, 0.84], [8.42, 5.74, 2.25], [5.74, 8.82, 9.44], [10.84, 3.99, 1.64], [3.07, 3.51, 0.96], [10.91, 9.52, 0.48], [10.14, 7.12, 4.03], [0.04, 3.56, 9.35], [1.68, 9.4, 6.12], [9.04, 0.65, 3.03], [9.54, 2.94, 5.62], [5.45, 9.59, 5.85], [5.92, 6.65, 2.02], [1.22, 2.06, 6.92], [5.69, 9.16, 1.17], [3.31, 3.92, 6.5], [5.92, 3.64, 2.08], [5.33, 0.79, 1.44], [10.92, 4.41, 4.12], [10.31, 8.38, 6.22], [10.84, 9.73, 3.34], [1.49, 6.39, 2.2], [9.94, 9.11, 8.64], [0.84, 1.48, 3.84], [3.51, 7.91, 10.19], [3.81, 9.11, 7.6], [0.12, 4.44, 6.95], [10.05, 6.47, 0.63], [3.14, 1.73, 5.11], [7.15, 7.04, 4.34], [2.96, 8.4, 1.79], [8.2, 9.76, 10.23], [5.01, 2.89, 10.3], [10.27, 0.86, 9.09], [8.53, 3.53, 7.97], [3.64, 1.6, 7.72], [1.33, 6.78, 7.44], [2.0, 1.78, 10.21], [6.22, 1.3, 6.74], [6.23, 10.46, 3.44], [8.38, 3.23, 2.92], [4.56, 7.04, 6.37], [7.07, 6.66, 7.35], [2.84, 10.3, 4.07], [1.63, 5.3, 10.37], [5.71, 5.64, 9.99], [2.38, 7.43, 4.51], [7.68, 7.21, 0.02], [0.63, 7.57, 9.77], [6.61, 4.29, 5.18], [2.92, 10.54, 0.46], [4.76, 0.42, 9.84]], "Si": [[8.48, 5.91, 0.62], [2.36, 0.98, 3.92], [9.27, 9.98, 3.1], [2.77, 2.36, 6.58], [10.21, 4.43, 5.58]], "Zr": [[6.78, 5.08, 3.34], [6.99, 10.79, 5.4], [6.63, 10.84, 10.89], [5.85, 8.33, 7.49], [8.58, 7.44, 5.78], [0.33, 5.6, 8.71], [9.62, 8.34, 10.52], [5.42, 1.95, 8.47], [3.67, 1.58, 0.46], [0.8, 8.63, 7.82], [4.87, 5.07, 6.08]]}}, "density": {"method": "The volume that VASP's r²SCAN+rVV10 gave after the learned potential's quench.", "known_error": "It was 4% from the measured density (root mean square) in 45 oxide glasses and dense films.", "g_per_cm3": 6.91}, "thermal_conductivity": {"method": "Calculated by the harmonic theory of Allen and Feldman, in r²SCAN+rVV10 without spin, by our plane-wave PAW DFT code. That relaxed the cell's atoms again at its volume, to 0.003 eV/Å, and found its force constants by perturbation theory, at 500 eV and Γ. They were interpolated to 4×4×4 wavevectors, with the long-ranged forces of the Born charges. A mode's diffusivity sums its couplings to the others by the heat flux, and we gave that sum's delta function a Gaussian's standard deviation of 1.2 meV, which is four spacings of the lower half of the modes. The modes have Bose–Einstein statistics, and the structure is frozen at every temperature. Anharmonicity, the long free paths of sound waves, any electrons' heat and a film's interfaces are left out.", "known_error": "It usually reads low, and it failed its check on films. For about 55 bulk oxide glasses at room temperature, it gave a median 0.8 of the measured value, and 0.65 to 1.1 for eight in ten. About a quarter of those were measured as diffusivities, which we multiplied by our own heat capacities. For 19 oxide and nitride films the median was 0.8 too, but that range was 0.5 to 1.6, and it predicted the changes between one laboratory's films no better than assuming none. In–Zn and In–Ga–Zn oxides read 0.45 to 0.75, and no oxide of Hf or Zr could be checked. Other temperatures are nearly unchecked, and the cold values can be much lower still, as Si₃N₄'s was at 100 K.", "at_300_k_w_per_m_k": 0.777, "along_x_y_and_z_at_300_k_w_per_m_k": [0.728, 0.803, 0.8], "by_temperature_w_per_m_k": {"100 K": 0.38, "150 K": 0.527, "200 K": 0.637, "250 K": 0.718, "300 K": 0.777, "400 K": 0.851, "500 K": 0.893, "600 K": 0.918}}, "dielectric_response": {"method": "Perturbation theory in r²SCAN+rVV10 by our DFT code, on a shifted 2×2×2 mesh, with the ions' part from the harmonic modes at Γ. One soft mode can dominate that part in a cell.", "known_error": "These weren't themselves checked against measurements. In 356 oxide cells both constants were a median 2% above those of a method in VASP, whose static constant erred by about 25% against measured oxides. That one was 1.6 to 1.8 times too high for five of nine films with much La or Zr, and only 0.4 to 0.6 of the four highest measured constants, those of Nb₂O₅, SrTa₂O₆, LaLuO₃ and a bismuth borate.", "electronic_dielectric_constant": 4.03, "static_dielectric_constant": 17.0, "mean_born_charges_e": {"Hf": 4.96, "O": -2.37, "Si": 3.57, "Zr": 4.9}}, "run_times": ["r²SCAN+rVV10 relaxation, perturbation theory with a field and Allen–Feldman sums in our DFT code (102 atoms): 900 s on 16 vCPUs (AMD EPYC)."]}